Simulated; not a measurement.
{"formula": "Sc4RhPt2Zn", "space_group": "R-3m", "property": "Bader charges", "method": {"name": "r²SCAN, with Bader's analysis of the density", "program": "our DFT code", "known_error": "In our tests on over 100 crystals, our DFT code's and VASP's mean charges of an element differed by 0.01 e in the median, and by about 0.3 e at most, in perchlorates, where our DFT code's match a calculation with all the electrons."}, "notes": ["A Bader charge is not an oxidation state: in a salt it's usually smaller, and in an alloy it also counts how the atoms share the space.", "Our own script averages the atoms' charges, and gives any maximum of the density on a bond between two like atoms of a non-metal or metalloid to those atoms.", "Electrons between the atoms, as in an electride, count as an atom's unless the density has a maximum there.", "The values leave out spin–orbit coupling."], "values": {"mean_charges_e": {"Sc": 1.62, "Rh": -1.47, "Pt": -2.14, "Zn": -0.73}, "mean_basin_volumes_Å3": {"Sc": 10.5, "Rh": 23.2, "Pt": 28.0, "Zn": 19.4}}, "structure": {"cell": {"a": 4.623, "c": 22.758}, "sites": [["Sc", "6c", 0, 0, 0.1227], ["Sc", "6c", 0, 0, 0.3731], ["Rh", "3a", 0, 0, 0], ["Pt", "6c", 0, 0, 0.2499], ["Zn", "3b", 0, 0, 0.5]], "relaxed_in": "r²SCAN", "starting_structure": "a calculated one from the Alexandria database"}, "ground_state": {"method": "r²SCAN", "program": "our DFT code", "energy_above_hull_meV_per_atom": 9, "magnetic_order": "none"}, "run_times": {"this_property": ["Our DFT code, r²SCAN single point with Bader charges (8 atoms, 784 k-points): 24 s on 4 vCPUs (AMD EPYC)."]}}